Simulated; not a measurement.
{"formula": "Te", "space_group": "P3_121", "property": "infrared spectrum", "method": {"name": "r²SCAN+rVV10, from the harmonic vibrations at Γ and the Born charges, with the response to a field in r²SCAN", "program": "dft", "known_error": "In our tests of r²SCAN on 200 measured infrared and Raman lines of 41 crystals, half of the frequencies were within 1.6% and nine in ten within 7%, soft ones worst, but no intensity was compared with a measurement."}, "notes": ["The remaining notes are on the crystal's structure and ground state.", "The ground state's two gaps alone don't show whether spin–orbit coupling has inverted the bands.", "With spin–orbit coupling a gap in r²SCAN+rVV10 is usually too narrow, unless the bands are inverted, so it needn't be nearer the real one than the gap without."], "caution": "Some of these results are doubtful; see the notes after them.", "values": {"infrared_active_lines": 3, "strongest_line_cm-1": 89, "its_intensity_km_per_mol": 114, "total_intensity_km_per_mol": 171, "highest_polar_longitudinal_frequency_cm-1": 138, "lines": [{"frequency_cm-1": 89, "symmetry": "E (⊥ c)", "relative_intensity": 100, "raman_active": true}, {"frequency_cm-1": 89, "symmetry": "A2 (∥ c)", "relative_intensity": 45, "raman_active": false}, {"frequency_cm-1": 117, "symmetry": "A1", "relative_intensity": null, "raman_active": true, "motion": "stretches Te–Te"}, {"frequency_cm-1": 137, "symmetry": "E (⊥ c)", "relative_intensity": 5, "raman_active": true, "motion": "stretches Te–Te"}]}, "structure": {"cell": {"a": 4.466, "c": 5.949}, "sites": [["Te", "3a", 0.2649, 0, "1/3"]], "relaxed_in": "r²SCAN+rVV10", "starting_structure": "a measured one from the Crystallography Open Database"}, "measured": ["The measured highest Raman-active phonon that isn't an LO mode is 141 cm⁻¹, at room temperature, by Raman scattering (quoted by Churchill et al., Nanoscale Research Letters, 2017).", "A measured frequency includes anharmonicity, which a harmonic one leaves out, and a mode that the measurement doesn't see can lie higher."], "ground_state": {"method": "r²SCAN+rVV10", "program": "dft", "energy_above_hull_meV_per_atom": 0, "magnetic_order": "none"}, "notes_on_the_results": {"notes": ["By symmetry, the optical modes are A1, seen in Raman spectra alone; A2, seen in infrared spectra alone; and 2E, seen in both Raman and infrared spectra.", "The measured lines, matched by symmetry and order, are as quoted by Kamaraju et al. (arXiv:1011.0090).", "The lines are at their harmonic, transverse frequencies. Stability away from Γ wasn't calculated. Intensities are areas, averaged over directions and for a mole of the formula as it's written. A relative one has the largest as 100, and is null where symmetry forbids the line. Brackets give the direction of the field that is absorbed. A line with no motion named may still stretch bonds.", "Spin–orbit coupling more than halves the gap in r²SCAN+rVV10, so these values, which leave it out, may be far off.", "The remaining notes are on the crystal's structure and ground state.", "Learned potentials relaxed some other structures of this formula and put them higher, and DFT didn't calculate them, so one may still be lower.", "In r²SCAN+rVV10, a gap as narrow as this crystal's is often half the real one, or less."]}, "run_times": {"this_property": ["r²SCAN+rVV10 finite-difference Γ-point phonons with their ground state (3 atoms, 525 k-points): 44 s on 16 vCPUs (Intel Xeon).", "r²SCAN DFPT permittivity and Born charges with their ground state (3 atoms, 525 k-points, 3,360-point k-mesh for the field's response in a reduced basis): 4.3 min on 16 vCPUs (Intel Xeon).", "Together these used 81 vCPU-minutes."]}}